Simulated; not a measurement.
{"formula": "C3H5ClCu2N4S", "space_group": "C2/c", "property": "band gap under pressure", "method": {"name": "r²SCAN+rVV10, from cells of slightly less and more volume with the shape and atoms relaxed, at 0 K", "program": "dft", "known_error": "In our tests of r²SCAN on nine mostly stiff crystals without moments, the gap's dE/d ln V was on average 1.0 eV from the measured one and its dE/dP 7 meV per GPa, though a soft crystal's error per GPa can be many times that."}, "notes": ["The remaining notes are on the crystal's structure and ground state.", "r²SCAN+rVV10 puts Cu's and Ag's filled d levels too high, so such a compound's gap is typically 0.6 to 1.1 eV too narrow, and can close."], "structure": {"cell": {"a": 11.036, "b": 8.22, "c": 17.183, "beta": 103.38}, "sites": [["Cu", "8f", 0.1373, 0.1174, 0.0045], ["Cu", "8f", 0.1432, 0.2356, 0.8131], ["C", "8f", 0.0857, 0.4178, 0.3812], ["C", "8f", 0.0869, 0.2345, 0.3844], ["C", "8f", 0.1907, 0.0673, 0.6599], ["N", "8f", 0.0121, 0.1712, 0.6539], ["N", "8f", 0.0146, 0.1198, 0.582], ["N", "8f", 0.1258, 0.0502, 0.584], ["N", "8f", 0.1222, 0.1416, 0.7042], ["H", "8f", -0.0087, 0.4665, 0.3654], ["H", "8f", 0.0328, 0.1819, 0.3287], ["H", "8f", 0.0452, 0.1958, 0.4331], ["H", "8f", 0.1342, 0.4737, 0.4374], ["H", "8f", 0.1813, 0.1852, 0.3962], ["S", "8f", 0.1562, 0.4954, 0.3022], ["Cl", "8f", 0.2096, 0.3589, 0.0761]], "relaxed_in": "r²SCAN+rVV10", "starting_structure": "a measured one from the Crystallography Open Database"}, "values": {"gap_slope_with_pressure_meV_per_GPa": 82.6, "gap_slope_with_log_volume_eV": -2.29, "least_direct_gap_slope_with_log_volume_eV": -2.26, "hydrostatic_bulk_modulus_GPa": 27.7}, "ground_state": {"method": "r²SCAN+rVV10", "program": "dft", "energy_above_hull_meV_per_atom": 300, "band_gap_eV": 2.34, "magnetic_order": "none"}, "notes_on_the_results": {"notes": ["With 2% less and more volume (steps of 0.02 in ln V), and the shape and atoms relaxed, the pressure changes by +0.57 and −0.54 GPa, which is a bulk modulus of 27.7 GPa. Each 1% of volume changes a by 0.17%, b by 0.75% and c by 0.03%, and the angles too.", "The r²SCAN+rVV10 gap changes by +43 meV when squeezed and by −48 meV when stretched, so dE/d ln V is −2.29 eV and dE/dP is 82.6 meV per GPa.", "The least direct gap changes by +42 meV when squeezed and by −48 meV when stretched, so its dE/d ln V is −2.26 eV and its dE/dP is 81.5 meV per GPa."]}, "run_times": {"this_property": ["r²SCAN+rVV10 relaxation in a fixed cell, 9 runs (64 atoms, 64 k-points): from 51 s (4 steps) to 2.8 min (9 steps) on 16 vCPUs (Intel Xeon), summing to 17 min.", "r²SCAN+rVV10 single point with band energies, 3 runs (64 atoms, 15 k-points, bands at 34 k-points): 14 to 37 s each on 16 vCPUs, summing to 66 s.", "Together these used 4.9 vCPU-hours."]}}